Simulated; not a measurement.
{"formula": "In2TiF6", "space_group": "P-3m1", "property": "dielectric response", "method": {"name": "r²SCAN+U (U = 1.4 eV on Ti) perturbation theory, at 0 K", "program": "dft", "known_error": "In our tests against measurements, in r²SCAN without a U, electronic permittivities under 5, in transition metals' compounds, were typically 10% off (4 crystals)."}, "notes": ["The indices and the reflectance, at normal incidence, hold well below the gap and above the vibrations, and the polarisability is by Clausius and Mossotti's relation. A single permittivity is a mean over directions, and the single index and the reflectance follow from the mean electronic permittivity. The principal indices are listed lowest first, and the birefringence is their spread.", "Tensors have x along a and y in the plane of a and b, and a Born tensor is that of the atom at its site's listed position, with a row for each direction of the field.", "The listed frequencies are harmonic, at Γ and transverse, with each degenerate set given once, and a negative one is imaginary. Stability away from Γ wasn't calculated.", "The remaining notes are on the crystal's structure and ground state.", "In our tests on five chlorides and bromides, the gap in r²SCAN with a U was up to 1.5 eV too narrow. We have tested no fluoride, whose gap may be several eV too narrow."], "caution": "Some of these results are doubtful; see the notes after them.", "values": {"static_permittivity": null, "electronic_permittivity": 3.7, "ionic_permittivity": null, "refractive_index": 1.92, "principal_refractive_indices": [1.859, 1.957, 1.957], "birefringence": 0.098, "reflectance_below_the_gap": 0.1, "electronic_polarisability_Å3_per_formula_unit": 16.4, "static_permittivity_tensor": null, "electronic_permittivity_tensor": [[3.83, 0, 0], [0, 3.83, 0], [0, 0, 3.45]], "born_charges_e": [{"site": "In", "mean": 2.1, "tensor": [[2.15, 0, 0], [0, 2.15, 0], [0, 0, 1.99]]}, {"site": "Ti", "mean": 5.11, "tensor": [[5.11, 0, 0], [0, 5.11, 0], [0, 0, 5.12]]}, {"site": "F", "mean": -1.55, "tensor": [[-1.76, 0.33, 0.89], [0.33, -1.38, -0.51], [0.83, -0.48, -1.52]]}], "infrared_active_frequencies_cm-1": [-32, 45, 154, 248, 274, 503, 521], "permittivity_that_each_adds": null, "other_optical_frequencies_cm-1": [25, 51, 51, 62, 161, 245, 270, 427, 579], "highest_polar_longitudinal_frequency_cm-1": 626}, "structure": {"cell": {"a": 5.934, "c": 4.759}, "sites": [["In", "2d", "1/3", "2/3", 0.3719], ["Ti", "1a", 0, 0, 0], ["F", "6i", 0.151, 0.849, 0.7764]], "relaxed_in": "r²SCAN+U (U = 1.4 eV on Ti)", "starting_structure": "a calculated one, made by putting other elements into a structure from the Materials Project or the Crystallography Open Database and relaxing it with the learned potential PET-OMat"}, "ground_state": {"method": "r²SCAN+U", "program": "dft", "energy_above_hull_meV_per_atom": 41, "magnetic_order": "none"}, "notes_on_the_results": {"notes": ["The static permittivity is too unsure to count as a result. A vibration at Γ is imaginary, at 32i cm⁻¹, so in r²SCAN+U the crystal would distort, unless zero-point motion or heat holds it. The ions' response holds only at a minimum. Moving the atoms along the vibration at 32i cm⁻¹ would lower the space group to Cm or C2, or further, depending on how its components are combined. From the electrons and the real vibrations alone, the static permittivity would be 5.65 in the plane of a and b and 55.5 along c, with a mean of 22.3. That leaves out a polar vibration that came out imaginary or at zero, so a real crystal's value may be far higher for a field along that vibration's dipole.", "The lowest optical vibration's kinetic energy is 52% F and 40% In, and the highest one's 100% F.", "The structure's symmetry forbids piezoelectricity.", "The remaining notes are on the crystal's structure and ground state.", "Another structure of this formula, one from Alexandria in space group C2/m, lies 24 meV per atom below the crystal."]}, "run_times": {"this_property": ["r²SCAN+U DFPT Γ-point phonons, permittivity and Born charges with their ground state (9 atoms, 150 k-points, further k-points of its own for the field's response): 35 s on 16 vCPUs (AMD EPYC)."]}}